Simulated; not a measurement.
{"formula": "SrLaO", "space_group": "C2/m", "property": "a calculation that gave no result", "of": {"calculation": "harmonic phonons", "settings": {"functional": "r2SCAN", "listed": true}}, "method": {"name": "harmonic phonons, for the crystal as relaxed in r²SCAN+rVV10", "program": "dft"}, "notes": ["The remaining notes are on the crystal's structure and ground state.", "Without a U, r²SCAN+rVV10 can turn an insulating oxide or halide with moments into a metal.", "r²SCAN+rVV10 can give a metal moments that are too large, or that the real one lacks, and can choose the wrong order."], "caution": "The crystal's structure or ground state is in some doubt; see the notes after the results.", "structure": {"cell": {"a": 26.379, "b": 4.157, "c": 8.178, "beta": 92.16}, "sites": [["Sr", "4i", 0.0631, 0, 0.35], ["Sr", "4i", 0.4285, 0, 0.1452], ["La", "4i", 0.2051, 0, 0.1171], ["La", "4i", 0.206, 0, 0.622], ["O", "4i", 0.2515, 0, 0.8754], ["O", "4i", 0.2497, 0, 0.3747]], "relaxed_in": "r²SCAN+rVV10", "starting_structure": "a calculated one from the Alexandria database"}, "ground_state": {"method": "r²SCAN+rVV10", "program": "dft", "energy_above_hull_meV_per_atom": 55, "magnetic_order": "ferrimagnetic", "kind_of_order_is_decided_in_this_method": false}, "notes_on_the_results": {"notes": ["It was stopped before it finished.", "The remaining notes are on the crystal's structure and ground state.", "The magnetic order is undecided, since a rougher run with opposed spins, which are slight within the atomic spheres, ended near or below parallel spins and wasn't followed up."]}, "run_times": {"this_calculation": ["r²SCAN+rVV10 single point, 98 runs (spin-polarised): from 3.0 min (12 atoms, 168 k-points) to 15 min (24 atoms, 84 k-points) on 16 vCPUs (AMD EPYC), summing to 14 h.", "r²SCAN+rVV10 single point, with its SCF unconverged, 36 runs (24 atoms, 192 k-points, spin-polarised): 60 min to 2.0 h each on 16 vCPUs (AMD EPYC), summing to 54 h.", "Together these used 1084 vCPU-hours."]}}